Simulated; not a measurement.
{"formula": "Sc2MoO6", "space_group": "P4_2/mnm", "property": "phonon spectrum", "method": {"name": "harmonic phonons by finite displacements in r²SCAN", "program": "The DFT code for the forces and phonopy 4.13 for the interpolation, with our own scripts for the force constants and sums", "known_error": "In our tests of r²SCAN on insulators without moments, the highest optical frequency at Γ, without any longitudinal shift, was typically 1.3% from the measured one (91 crystals) and the entropy at 298 K 1.2% (62), with nine in ten within about 6 and 4%, but one soft polar mode was 30% too low."}, "notes": ["The force constants are from frozen waves at 8 distinct wavevectors, on a superlattice that is at least 13 Å across.", "The LO–TO splitting is from Born charges and ε∞ found by perturbation theory with r²SCAN.", "The sums over the modes are given whether or not the crystal survives to each temperature, and leave out anharmonicity and thermal expansion.", "An instability between the calculated wavevectors could be missed, as could a weak one to a uniform strain.", "The Debye temperature is that of a Debye spectrum with the same mean frequency, and can lie far from the usual one, which rests on the sound waves.", "The dispersion's lines are in the reciprocal axes of the conventional cell, and run from Γ up to the wave that doubles the primitive cell. A point with * is interpolated, which is least sure for the lowest branches, and can make a real mode imaginary. At ζ = 0 the longitudinal modes have their shift for that direction.", "The remaining notes are on the crystal's structure and ground state.", "The gap in r²SCAN is typically 20 to 30% too narrow, by our tests."], "values": {"has_imaginary_modes": false, "highest_frequency_cm-1": 832, "optical_frequencies_at_gamma_cm-1": [43, 43, 124, 140, 140, 153, 175, 175, 183, 211, 242, 242, 256, 256, 264, 277, 283, 283, 297, 297, 304, 331, 358, 360, 360, 371, 393, 393, 393, 398, 407, 407, 422, 443, 443, 475, 476, 476, 502, 502, 505, 546, 550, 551, 551, 584, 655, 667, 761, 812, 831], "frequencies_at_zone_boundary_cm-1": {"M": [22, 22, 82, 82, 108, 108, 121, 121, 190, 190, 220, 220, 225, 225, 235, 235, 238, 238, 291, 291, 299, 299, 353, 353, 358, 358, 359, 359, 361, 361, 366, 366, 401, 401, 426, 426, 462, 462, 462, 462, 467, 467, 470, 470, 544, 544, 558, 558, 696, 696, 718, 718, 814, 814], "A": [61, 61, 80, 80, 102, 102, 193, 193, 205, 205, 218, 218, 232, 232, 233, 233, 240, 240, 240, 240, 244, 244, 334, 334, 353, 353, 361, 361, 384, 384, 398, 398, 409, 409, 436, 436, 444, 444, 461, 461, 463, 463, 484, 484, 535, 535, 562, 562, 693, 693, 719, 719, 814, 814], "Z": [64, 64, 66, 66, 128, 128, 142, 142, 163, 163, 165, 165, 223, 223, 241, 241, 253, 253, 267, 267, 272, 272, 343, 343, 345, 345, 389, 389, 393, 393, 407, 407, 412, 412, 426, 426, 443, 443, 478, 478, 497, 497, 533, 533, 552, 552, 567, 567, 639, 639, 771, 771, 823, 823], "X": [102, 102, 156, 156, 158, 158, 162, 162, 173, 173, 175, 175, 218, 218, 234, 234, 242, 242, 274, 274, 297, 297, 307, 307, 312, 312, 378, 378, 393, 393, 398, 398, 406, 406, 421, 421, 427, 427, 474, 474, 505, 505, 513, 513, 570, 570, 606, 606, 670, 670, 735, 735, 823, 823], "R": [105, 105, 133, 133, 161, 161, 172, 172, 174, 174, 201, 201, 221, 221, 233, 233, 241, 241, 248, 248, 278, 278, 312, 312, 314, 314, 373, 373, 382, 382, 397, 397, 417, 417, 423, 423, 455, 455, 461, 461, 497, 497, 523, 523, 567, 567, 609, 609, 664, 664, 740, 740, 819, 819]}, "dispersion_cm-1": {"(ζ, 0, 0)": {"ζ = 0": [0, 0, 0, 43, 49, 124, 140, 140, 153, 175, 183, 208, 211, 242, 242, 256, 264, 277, 283, 283, 289, 297, 304, 331, 343, 358, 360, 371, 380, 393, 393, 393, 398, 407, 422, 436, 443, 443, 475, 476, 481, 502, 505, 546, 550, 551, 551, 584, 655, 667, 761, 789, 812, 831], "ζ = 1/4*": [70, 103, 104, 110, 118, 124, 144, 154, 154, 180, 200, 204, 207, 217, 227, 247, 260, 265, 277, 278, 280, 296, 302, 328, 338, 340, 371, 371, 380, 386, 398, 400, 403, 417, 423, 424, 428, 434, 471, 478, 482, 507, 515, 526, 545, 578, 582, 583, 659, 682, 731, 771, 815, 831], "ζ = 1/2": [102, 102, 156, 156, 158, 158, 162, 162, 173, 173, 175, 175, 218, 218, 234, 234, 242, 242, 274, 274, 297, 297, 307, 307, 312, 312, 378, 378, 393, 393, 398, 398, 406, 406, 421, 421, 427, 427, 474, 474, 505, 505, 513, 513, 570, 570, 606, 606, 670, 670, 735, 735, 823, 823]}, "(ζ, ζ, 0)": {"ζ = 0": [0, 0, 0, 43, 49, 124, 140, 140, 153, 175, 183, 208, 211, 242, 242, 256, 264, 277, 283, 283, 289, 297, 304, 331, 343, 358, 360, 371, 380, 393, 393, 393, 398, 407, 422, 436, 443, 443, 475, 476, 481, 502, 505, 546, 550, 551, 551, 584, 655, 667, 761, 789, 812, 831], "ζ = 1/4": [29, 66, 86, 119, 123, 158, 165, 166, 168, 171, 184, 205, 206, 216, 240, 242, 258, 259, 265, 284, 289, 295, 304, 318, 339, 359, 364, 373, 374, 393, 394, 397, 398, 399, 419, 425, 427, 454, 466, 469, 473, 498, 523, 528, 528, 554, 574, 607, 654, 699, 718, 756, 815, 825], "ζ = 1/2": [22, 22, 82, 82, 108, 108, 121, 121, 190, 190, 220, 220, 225, 225, 235, 235, 238, 238, 291, 291, 299, 299, 353, 353, 358, 358, 359, 359, 361, 361, 366, 366, 401, 401, 426, 426, 462, 462, 462, 462, 467, 467, 470, 470, 544, 544, 558, 558, 696, 696, 718, 718, 814, 814]}, "(0, 0, ζ)": {"ζ = 0": [0, 0, 0, 43, 43, 124, 140, 140, 153, 175, 175, 183, 211, 242, 242, 256, 256, 277, 283, 283, 297, 297, 304, 331, 358, 360, 360, 365, 393, 393, 393, 398, 407, 407, 422, 443, 443, 471, 476, 476, 502, 502, 505, 546, 550, 551, 551, 584, 624, 655, 761, 781, 812, 831], "ζ = 1/4*": [38, 38, 59, 59, 86, 128, 133, 133, 163, 172, 172, 173, 232, 232, 234, 246, 254, 254, 273, 273, 293, 295, 321, 321, 356, 356, 375, 383, 393, 393, 402, 403, 408, 408, 419, 443, 443, 455, 477, 477, 500, 500, 517, 544, 551, 551, 554, 579, 628, 650, 764, 778, 816, 829], "ζ = 1/2": [64, 64, 66, 66, 128, 128, 142, 142, 163, 163, 165, 165, 223, 223, 241, 241, 253, 253, 267, 267, 272, 272, 343, 343, 345, 345, 389, 389, 393, 393, 407, 407, 412, 412, 426, 426, 443, 443, 478, 478, 497, 497, 533, 533, 552, 552, 567, 567, 639, 639, 771, 771, 823, 823]}}, "density_of_states": {"bin_width_cm-1": 50, "percent_of_modes": [0, 3, 7, 10, 11, 10, 6, 12, 11, 8, 6, 5, 1, 4, 3, 1, 4]}, "mean_frequency_cm-1": 372, "mean_frequency_by_element_cm-1": {"Sc": 259, "Mo": 250, "O": 430}, "debye_temperature_of_the_mean_frequency_K": 713, "widest_gap_cm-1": 23, "branch_groups": [{"branches": 48, "range_cm-1": [0, 609], "kinetic_energy_percent": {"O": 63, "Sc": 25, "Mo": 12}}, {"branches": 4, "range_cm-1": [624, 789], "kinetic_energy_percent": {"O": 91}}, {"branches": 2, "range_cm-1": [812, 832], "kinetic_energy_percent": {"O": 97}}], "zero_point_energy_meV_per_atom": 69.1, "vibrational_free_energy_meV_per_atom": {"50 K": 69, "100 K": 68, "200 K": 60, "298 K": 46, "600 K": -35, "1000 K": -197}, "vibrational_entropy_J_per_K_mol_atoms": {"50 K": 0.8, "100 K": 3.6, "200 K": 11.0, "298 K": 17.7, "600 K": 32.6, "1000 K": 44.7}, "isochoric_heat_capacity_J_per_K_mol_atoms": {"50 K": 2.0, "100 K": 6.8, "200 K": 14.6, "298 K": 18.8, "600 K": 23.0, "1000 K": 24.2}, "isochoric_specific_heat_at_298_K_J_per_g_K": 0.601, "mean_on_site_force_constant_N_per_m": {"Sc": 222, "Mo": 507, "O": 205}, "rms_displacement_along_one_axis_at_298_K_Å": {"Sc": 0.08, "Mo": 0.069, "O": 0.078}, "rms_displacement_along_one_axis_at_0_K_Å": {"Sc": 0.044, "Mo": 0.033, "O": 0.056}, "rms_displacement_by_axis_at_298_K_Å": {"Sc": {"c": 0.063, "perpendicular to c": 0.087}, "Mo": {"c": 0.056, "perpendicular to c": 0.074}, "O": {"c": 0.072, "perpendicular to c": 0.081}}}, "structure": {"cell": {"a": 4.752, "c": 9.309}, "sites": [["Sc", "4e", 0, 0, 0.3333], ["Mo", "2a", 0, 0, 0], ["O", "4f", 0.2875, 0.2875, 0], ["O", "8j", 0.3101, 0.3101, 0.3472]], "relaxed_in": "r²SCAN", "starting_structure": "a calculated one from the Alexandria database"}, "ground_state": {"method": "r²SCAN", "program": "dft", "energy_above_hull_meV_per_atom": 50, "magnetic_order": "none"}, "notes_on_the_results": {"notes": ["The optical frequencies at Γ are without the shift of the longitudinal modes, which takes none above the highest.", "The zone's boundary is listed only where a wave doubles the cell. The softest mode there has 51% of its kinetic energy on Mo and 46% on Sc, and moves the atoms mostly perpendicular to c."]}, "run_times": {"this_property": ["r²SCAN single point (18 atoms, 128 k-points): 16 s on 4 vCPUs (AMD EPYC).", "r²SCAN single point, 25 runs: from 14 s (18 atoms, 128 k-points) to 43 s (36 atoms, 64 k-points) on 16 vCPUs (AMD EPYC), summing to 12 min.", "r²SCAN single point, 34 runs: from 24 s (36 atoms, 64 k-points) to 76 s (72 atoms, 32 k-points) on 16 vCPUs, summing to 24 min.", "r²SCAN DFPT permittivity and Born charges with their ground state (18 atoms, 64 k-points, further k-points of its own for the field's response): 14 s on 16 vCPUs (AMD EPYC).", "phonopy, phonon spectrum and thermal properties from given force constants (18 atoms): 3 s on 4 vCPUs (AMD EPYC).", "phonopy, phonon density of states from given force constants (18 atoms): 2 s on 4 vCPUs (AMD EPYC).", "phonopy, phonon dispersion from given force constants (18 atoms): 2 s on 4 vCPUs (AMD EPYC).", "Together these used 9.7 vCPU-hours."]}}